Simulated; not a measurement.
{"formula": "Cu2ZnGeS4", "space_group": "I-42m", "property": "point defect", "of": {"defect": "Mn on Zn's site"}, "method": {"name": "DD-RSH-CAM supercell at one k-point, with the atoms held where r²SCAN left them after a search in PBEsol, and corrected for its size", "program": "VASP 6.6.1, with our DFT code for the band gap and the permittivities, and pydefect 0.10.1 for the correction", "known_error": "Only four levels of V to Ni in semiconductors were checked, which were 0.5 eV from measured ones on average and up to 1.2."}, "notes": ["Charges from +3 to −1 were calculated, in a supercell of 48 atoms whose images lie 9.9 Å apart. There, at one mean-value k-point, away from Γ, VASP relaxed 23 defect structures with PBEsol, and then, with r²SCAN, the best at each charge that the defect held. A relaxation stops, often at its first step in the second functional, once it is predicted to gain under 4 meV more in the first or 8 meV in the second, and that gain is counted. One that runs out of steps may have up to 50 meV left. The size correction (after Kumagai and Oba) uses a static permittivity of 10.0 to 10.7 by axis.", "Where Mn has a partly filled d or f shell, its levels are less sure, since its structures and spins are r²SCAN's, and a hybrid too can misplace such a shell.", "Only the nearest neighbours are listed, so longer bonds may be left out.", "The remaining notes are on the crystal's structure and ground state.", "r²SCAN puts Cu's and Ag's filled d levels too high, so such a compound's gap is typically 0.6 to 1.1 eV too narrow, and can close."], "caution": "Some of these results are doubtful; see the notes after them.", "values": {"host_band_gap_eV": 2.14, "stable_charges": [0], "transition_levels": []}, "structure": {"cell": {"a": 5.28, "c": 10.626}, "sites": [["Cu", "4d", 0, 0.5, 0.25], ["Zn", "2a", 0, 0, 0], ["Ge", "2b", 0, 0, 0.5], ["S", "8i", 0.2422, 0.2422, 0.373]], "relaxed_in": "r²SCAN", "starting_structure": "a calculated one from the Materials Project"}, "ground_state": {"method": "r²SCAN", "program": "our DFT code", "energy_above_hull_meV_per_atom": 0, "magnetic_order": "none"}, "notes_on_the_results": {"notes": ["VASP then ran DD-RSH-CAM on two of the defect's structures and on the perfect cell, with the atoms held. Those are the states that were stable in r²SCAN or might become so, and the hybrid hasn't tested any other charge. The valence-band top is the perfect cell's highest level, moved by r²SCAN's step from its k-point to the true top, and the gap of 2.1 eV is DD-RSH-CAM's by our DFT code. DD-RSH-CAM's share of exact exchange falls from 100% at short range to 12% at long range, which is the inverse of the crystal's electronic permittivity, and is half way between at 0.4 Å. In our tests DD-RSH-CAM gives Cu₂O its measured gap, but makes those of CuCl, CuBr and CuI 0.5 to 0.8 eV too wide.", "The defect is neutral at every Fermi level, with no level found in the gap. No positive state was found to be stable in the gap. No negative state was found to be stable in the gap.", "Counting from the valence-band top, the study from r²SCAN's energies, in HSE06's gap of 1.6 eV, has no level in the gap.", "At a charge of 0, with five unpaired electrons and 98% of the atoms' spin on one Mn, it has 4 S at 2.42 Å, where Zn had 4 S at 2.35 Å.", "Another form of this crystal is 5 meV per atom lower, so this one may be unstable to a distortion that this supercell can't hold."]}, "run_times": {"this_property": ["Our DFT code, r²SCAN DFPT permittivity and Born charges with their ground state (8 atoms, 245 k-points, 2,400-point non-uniform k-mesh for the field's response in a reduced basis): 5.5 min on 16 vCPUs (AMD EPYC).", "Our DFT code, RPA@r²SCAN dielectric matrix at one q-point with its ground state (8 atoms, 9 k-points, 1,329 empty bands, 150 eV screening cutoff): 45 s on 16 vCPUs (Intel Xeon).", "Our DFT code, DD-RSH-CAM single point (8 atoms, 5×5×5 k-mesh): 35 s on 16 vCPUs (AMD EPYC).", "Our DFT code, DD-RSH-CAM's screened stand-in single point with band energies (8 atoms, 5×5×5 k-mesh, bands at 1 k-point): 50 s on 16 vCPUs (Intel Xeon).", "Our DFT code, r²SCAN single point (8 atoms, 75 k-points): 4 s on 4 vCPUs (AMD EPYC).", "Our DFT code, HSE06 single point with band energies (8 atoms, 5×5×5 k-mesh, bands at 1 k-point): 28 s on 16 vCPUs (AMD EPYC).", "Our DFT code, r²SCAN single point with band energies (8 atoms, 147 k-points, bands at 4 k-points): 6 s on 4 vCPUs (AMD EPYC).", "Our DFT code, r²SCAN DFPT Γ-point phonons, permittivity and Born charges with their ground state (8 atoms, 245 k-points, 2,400-point non-uniform k-mesh for the field's response in a reduced basis): 9.8 min on 16 vCPUs (AMD EPYC).", "pydefect, finite-size charge corrections, 25 runs: 2 to 11 s each on 4 vCPUs, summing to 75 s.", "Its runs, timed or not, include those on the perfect crystal, and the semilocal search for the defect's structures."]}}